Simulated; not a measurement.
{"formula": "CsRu(NH3)6(ClO4)2Cl2", "space_group": "R-3", "property": "band gap", "method": {"name": "HSE06, without phonons or spin–orbit coupling", "program": "dft", "known_error": "In our one test on a magnet of a 4d or 5d metal HSE06's gap was about 2 eV wider than the measured one, and in 44 magnetic insulators of 3d metals it missed by 0.7 eV on average."}, "notes": ["Excitations within a partly filled d shell can absorb light far below this gap.", "An atomic sphere holds only a third to three quarters of a 4d or 5d ion's spin.", "Coordinates of k are in the reciprocal axes of the conventional cell.", "The remaining notes are on the crystal's structure and ground state.", "r²SCAN+rVV10 can choose the wrong magnetic order, or give one to a crystal that really has none."], "caution": "The crystal's structure or ground state is in some doubt; see the notes after the results.", "structure": {"cell": {"a": 7.268, "c": 27.023}, "sites": [["Cs", "3a", 0, 0, 0], ["Ru", "3b", 0, 0, 0.5], ["O", "6c", 0, 0, 0.3655], ["O", "18f", 0.0687, 0.2125, 0.7062], ["N", "18f", 0.0614, 0.5757, 0.1227], ["H", "18f", 0.0332, 0.3307, 0.5507], ["H", "18f", 0.0725, 0.5371, 0.8598], ["H", "18f", 0.0666, 0.5149, 0.0891], ["Cl", "6c", 0, 0, 0.1295], ["Cl", "6c", 0, 0, 0.3118]], "relaxed_in": "r²SCAN+rVV10", "starting_structure": "a measured one from the Crystallography Open Database"}, "values": {"band_gap_eV": 2.77, "gap_type": "direct", "valence_top_at": "zone-boundary point k = (0, 0.5, 1)", "conduction_bottom_at": "zone-boundary point k = (0, 0.5, 1)", "least_direct_gap_eV": 2.77, "sizes_of_the_largest_moments_within_atomic_spheres_μB": {"Ru": 0.72}}, "ground_state": {"method": "r²SCAN+rVV10", "program": "dft", "energy_above_hull_meV_per_atom": 403, "band_gap_eV": 0.95, "magnetic_order": "ferromagnetic", "kind_of_order_is_decided_in_this_method": false}, "notes_on_the_results": {"notes": ["Both edges belong to the minority spin.", "The conduction bands are as low at Γ, to within 0.01 eV.", "The remaining notes are on the crystal's structure and ground state.", "The magnetic order is undecided, since the lowest states are too close to rank with confidence. The spins lie 7.3 Å or more apart and hardly couple, so they would be paramagnetic at all but the lowest temperatures.", "The ground state leaves out spin–orbit coupling, which is strong on Ru, and can change or remove the moments, and with them the order and any gap."]}, "run_times": {"this_property": ["HSE06 single point with band energies (38 atoms, 25 k-points, bands at 3 k-points, spin-polarised): 49 s on 16 vCPUs (AMD EPYC)."]}}